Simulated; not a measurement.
{"formula": "Bi2SnS4", "space_group": "Pnma", "property": "electric field gradients and quadrupole couplings", "method": {"name": "r²SCAN+rVV10", "program": "dft", "known_error": "In our tests on 74 crystals, 83 quadrupole couplings of various elements lay typically 10% from the measured ones, and within 25% four times in five, though small ones can be far off."}, "notes": ["The gradients are for atoms at rest. Vzz is the tensor's principal value of largest size. A coupling is the size of eQVzz/h, for the isotope's tabulated quadrupole moment Q (Stone, IAEA, INDC(NDS)-0833, 2021, and for Bi arXiv:2503.19488). A site's number counts its element's sites in the structure's order. The gradients are calculated with harder PAW data than usual, which can change the gradients at elements other than Bi by about a tenth.", "Spin–orbit coupling is left out, which can move the gradients at and beside Bi and Sn. In our tests it moved some heavy elements' by next to nothing, and Bi's in Bi₂Se₃ by over half.", "The remaining notes are on the crystal's structure and ground state.", "The ground state's band edges weren't searched for again with spin–orbit coupling, so its gap with that may be too wide. The ground state's two gaps alone don't show whether spin–orbit coupling has inverted the bands.", "Without spin–orbit coupling, the gap in r²SCAN+rVV10 of a compound of Pb, Bi or Po can be far wider than the real one, as it is in PbTe and Bi₂Te₃.", "With spin–orbit coupling a gap in r²SCAN+rVV10 is usually too narrow, unless the bands are inverted, so it needn't be nearer the real one than the gap without."], "caution": "The crystal's structure or ground state is in some doubt; see the notes after the results.", "structure": {"cell": {"a": 11.884, "b": 4.042, "c": 14.425}, "sites": [["Bi", "4c", 0.0694, 0.25, 0.1069], ["Bi", "4c", 0.0949, 0.25, 0.5977], ["Sn", "4c", 0.2345, 0.25, 0.8428], ["S", "4c", 0.0221, 0.25, 0.7872], ["S", "4c", 0.0548, 0.25, 0.4069], ["S", "4c", 0.2614, 0.25, 0.2058], ["S", "4c", 0.3441, 0.25, 0.4839]], "relaxed_in": "r²SCAN+rVV10", "starting_structure": "a guess, made by putting other elements into another crystal's structure, and relaxing or resizing it with learned potentials"}, "values": {"sites": {"Bi1": {"Vzz_1e21_V_per_m2": -5.74, "asymmetry": 0.63, "Vzz_axis": "at 16° to its shortest bond (to S)", "isotope": "209Bi", "quadrupole_coupling_size_MHz": 58.6, "highest_NQR_line_MHz": 9.44}, "Bi2": {"Vzz_1e21_V_per_m2": 12.7, "asymmetry": 0.46, "Vzz_axis": "towards a neighbouring S", "isotope": "209Bi", "quadrupole_coupling_size_MHz": 130, "highest_NQR_line_MHz": 21.3}, "Sn": {"Vzz_1e21_V_per_m2": -11.8, "asymmetry": 0.01}, "S1": {"Vzz_1e21_V_per_m2": 3.42, "asymmetry": 0.28, "isotope": "33S", "quadrupole_coupling_size_MHz": 5.73, "highest_NQR_line_MHz": 2.9}, "S2": {"Vzz_1e21_V_per_m2": -5.68, "asymmetry": 0.54, "isotope": "33S", "quadrupole_coupling_size_MHz": 9.53, "highest_NQR_line_MHz": 5.0}, "S3": {"Vzz_1e21_V_per_m2": 3.03, "asymmetry": 0.53, "isotope": "33S", "quadrupole_coupling_size_MHz": 5.09, "highest_NQR_line_MHz": 2.66}, "S4": {"Vzz_1e21_V_per_m2": -2.61, "asymmetry": 0.54, "isotope": "33S", "quadrupole_coupling_size_MHz": 4.38, "highest_NQR_line_MHz": 2.3}}}, "ground_state": {"method": "r²SCAN+rVV10", "program": "dft", "energy_above_hull_meV_per_atom": 21, "magnetic_order": "none"}, "notes_on_the_results": {"notes": ["By Löwdin's projections, Bi1's p orbital along the axis of Vzz holds 0.74 electrons, and the two across it 0.72 each on average; Bi2's p orbital along the axis of Vzz holds 0.70 electrons, and the two across it 0.74 each on average. These counts move charge from anions to cations, so they compare only between sites with like neighbours, and to about 0.03 electron. In our tests an imbalance of under 0.2 electron followed the gradient poorly.", "The remaining notes are on the crystal's structure and ground state.", "Learned potentials relaxed some other structures of this formula and put them higher, and DFT didn't calculate them, so one may still be lower."]}, "run_times": {"this_property": ["r²SCAN+rVV10 single point with electric field gradients (28 atoms, 56 k-points, 800 eV cutoff): 54 s on 16 vCPUs (AMD EPYC).", "r²SCAN+rVV10 single point (28 atoms, 56 k-points): 26 s on 16 vCPUs (AMD EPYC).", "Together these used 21 vCPU-minutes."]}}